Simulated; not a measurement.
{"formula": "Ir6CuGa5", "space_group": "Cmmm", "property": "Mössbauer parameters", "of": {"nucleus": "193Ir"}, "method": {"name": "r²SCAN", "program": "dft", "known_error": "These runs use's own PAW data, which differ from the ground state's."}, "notes": ["Spin–orbit coupling is left out, which can move the gradients at and beside Ir. In our tests it moved some heavy elements' by next to nothing, and Bi's in Bi₂Se₃ by over half."], "values": {"sites": {"Ir1": {"isomer_shift_mm_per_s": -1.2, "quadrupole_splitting_mm_per_s": 0.94, "Vzz_1e21_V_per_m2": 5.82, "asymmetry": 0.51, "Vzz_axis": "along b"}, "Ir2": {"isomer_shift_mm_per_s": -1.23, "quadrupole_splitting_mm_per_s": -0.76, "Vzz_1e21_V_per_m2": -4.8, "asymmetry": 0.41, "Vzz_axis": "along its bonds to Cu and Ga"}}, "mean_isomer_shift_mm_per_s": -1.22}, "structure": {"cell": {"a": 4.251, "b": 12.77, "c": 6.025}, "sites": [["Ir", "4k", 0, 0, 0.2557], ["Ir", "8n", 0, 0.3313, 0.249], ["Cu", "2b", 0.5, 0, 0], ["Ga", "2c", 0.5, 0, 0.5], ["Ga", "4i", 0, 0.161, 0], ["Ga", "4j", 0, 0.1676, 0.5]], "relaxed_in": "r²SCAN", "starting_structure": "a guess, made by putting other elements into another crystal's structure, and relaxing or resizing it with learned potentials"}, "ground_state": {"method": "r²SCAN", "program": "dft", "energy_above_hull_meV_per_atom": 0, "magnetic_order": "none"}, "notes_on_the_results": {"notes": ["The parameters are for atoms at rest. Velocities are for the γ ray of 73 keV. The splitting has the sign of eQVzz, for the ground level's tabulated quadrupole moment Q of +751 mb (Stone, IAEA, INDC(NDS)-0833, 2021). A site's number counts its element's sites in the structure's order.", "By Löwdin's projections in the DFT code, Ir1's d orbitals hold 8.17 electrons, and dxy + dx²−y² − (dxz + dyz)/2 − dz² is +0.05, with z along the axis of Vzz; Ir2's d orbitals hold 8.16 electrons, and dxy + dx²−y² − (dxz + dyz)/2 − dz² is −0.03, with z along the axis of Vzz. These counts move charge from anions to cations, so they compare only between sites with like neighbours, and to about 0.03 electron. A positive imbalance makes Vzz more positive, but uneven p orbitals, which aren't counted, often outweigh it.", "The isomer shift is against Ir metal, from the density at the nucleus by a straight line that is fitted to the measured shifts of 7 sites. So few sites make the known error itself unsure, and five of them are complex ions, which we calculated in salts of our own choice."]}, "run_times": {"this_property": ["r²SCAN single point with electric field gradients (12 atoms, 1,152 k-points): 2.9 min on 4 vCPUs (Intel Xeon).", "r²SCAN single point with electric field gradients on a coarser k-mesh as a check (12 atoms, 540 k-points): 18 s on 4 vCPUs (AMD EPYC).", "r²SCAN single point (12 atoms, 540 k-points): 60 s on 4 vCPUs (AMD EPYC).", "Together these used 17 vCPU-minutes."]}}